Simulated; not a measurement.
{"formula": "SrZnO2", "space_group": "Pna2_1", "property": "lattice thermal conductivity", "of": {"temperature_K": 300}, "method": {"name": "harmonic phonons by finite displacements in r²SCAN", "program": "Our DFT code for the forces and phonopy 4.13 for the interpolation, with our own scripts for the force constants and sums", "known_error": "In our tests of r²SCAN, 11 of 136 crystals with a measured structure had an imaginary mode, and in 7 crystals whose lowest mode was at 20i to 73i cm⁻¹, VASP's lay within 9 cm⁻¹ of it."}, "notes": ["Wavevectors q are in the reciprocal axes of the conventional cell.", "The remaining notes are on the crystal's structure and ground state.", "The gap of an oxide of Zn, Cd, In or tetravalent Sn in r²SCAN is often half the real one."], "values": {"conductivity_W_per_m_K": null}, "structure": {"cell": {"a": 6.274, "b": 7.218, "c": 5.542}, "sites": [["Sr", "4a", 0.1265, 0.1138, 0], ["Zn", "4a", 0.0728, 0.6309, 0.013], ["O", "4a", 0.0185, 0.5996, 0.3608], ["O", "4a", 0.1132, 0.1506, 0.4434]], "relaxed_in": "r²SCAN", "starting_structure": "a calculated one from the Alexandria database"}, "ground_state": {"method": "r²SCAN", "program": "our DFT code", "energy_above_hull_meV_per_atom": 87, "magnetic_order": "none"}, "notes_on_the_results": {"notes": ["No conductivity was calculated, since the Boltzmann equation needs every phonon to be real.", "There are imaginary modes at 1 of the 8 wavevectors that were calculated. The lowest calculated mode is 23i cm⁻¹ at q = (0, 1/2, 1/2). It has 78% of its kinetic energy on Sr and 18% on O. So the crystal would probably distort at 0 K, unless zero-point motion prevents it. Heat can make such a structure stable, which harmonic phonons can't show.", "The remaining notes are on the crystal's structure and ground state.", "The crystal lies 87 meV per atom above another structure of this formula, a measured one (COD 1540012) in space group Pnma."]}, "run_times": {"this_property": ["Our DFT code, r²SCAN single point (16 atoms, 128 k-points): 31 s on 4 vCPUs (AMD EPYC).", "Our DFT code, r²SCAN single point, 108 runs: from 10 s (16 atoms, 128 k-points) to 55 s (32 atoms, 4×4×4 k-mesh) on 16 vCPUs, summing to 44 min.", "Our DFT code, r²SCAN DFPT permittivity and Born charges with their ground state (16 atoms, 72 k-points, further k-points of its own for the field's response): 47 s on 16 vCPUs (Intel Xeon).", "phonopy, phonon spectrum and thermal properties from given force constants (16 atoms): 7 s on 4 vCPUs (Intel Xeon).", "phonopy, phonon density of states from given force constants (16 atoms): 3 s on 4 vCPUs (Intel Xeon).", "Together these used 12 vCPU-hours."]}}